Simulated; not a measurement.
{"formula": "YCrSb3", "space_group": "Pbcm", "property": "band gap", "method": {"name": "HSE06, without phonons or spin–orbit coupling", "program": "dft", "known_error": "In our tests HSE06 closed several narrow gaps, of up to 0.3 eV, and an optical one of 0.75 eV. A zero can also be false where the real crystal has a lower symmetry."}, "notes": ["The run keeps the crystal's symmetry, so it could miss a gap that needs orbitals or charges to order.", "The remaining notes are on the crystal's structure and ground state.", "r²SCAN puts the magnetic metals Cr, Fe and Co too low in energy beside many of their compounds, so one that has been made can seem unstable, most of all where that element is among its competing phases.", "r²SCAN can give a metal moments that are too large, or that the real one lacks, and can choose the wrong order."], "caution": "The crystal's structure or ground state is in some doubt; see the notes after the results.", "values": {"band_gap_eV": 0.0}, "structure": {"cell": {"a": 12.897, "b": 6.222, "c": 6.071}, "sites": [["Y", "4d", 0.1873, 0.0081, 0.25], ["Cr", "4c", 0.596, 0.25, 0], ["Sb", "4c", 0.9974, 0.25, 0], ["Sb", "4d", 0.27, 0.4976, 0.25], ["Sb", "4d", 0.4328, 0.11, 0.25]], "relaxed_in": "r²SCAN", "starting_structure": "a guess, made by putting other elements into another crystal's structure, and relaxing or resizing it with learned potentials"}, "ground_state": {"method": "r²SCAN", "program": "dft", "energy_above_hull_meV_per_atom": 72, "band_gap_eV": 0.0, "band_gap_with_spin_orbit_eV": 0.0, "magnetic_order": "antiferromagnetic"}, "notes_on_the_results": {"notes": ["The remaining notes are on the crystal's structure and ground state.", "In its magnetic order, a distortion shifts atoms by up to 0.08 Å, which is averaged out in the structure that is given."]}, "run_times": {"this_property": ["HSE06 single point with band energies (40 atoms, 9 k-points, bands at 3 k-points, spin-polarised): 4.6 min on 32 vCPUs (Intel Xeon).", "HSE06 single point (40 atoms, 9 k-points, spin-polarised): 2.7 min on 32 vCPUs (Intel Xeon).", "Together these used 3.9 vCPU-hours."]}}